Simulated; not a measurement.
{"formula": "La3GdO4Br4", "space_group": "P4mm", "property": "Bader charges", "method": {"name": "r²SCAN, with Bader's analysis of the density", "program": "our DFT code", "known_error": "In our tests on over 100 crystals, our DFT code's and VASP's mean charges of an element differed by 0.01 e in the median, and by about 0.3 e at most, in perchlorates, where our DFT code's match a calculation with all the electrons."}, "notes": ["A Bader charge is not an oxidation state: in a salt it's usually smaller, and in an alloy it also counts how the atoms share the space.", "Our own script averages the atoms' charges, and gives any maximum of the density on a bond between two like atoms of a non-metal or metalloid to those atoms.", "The remaining notes are on the crystal's structure and ground state.", "The gap in r²SCAN is typically 20 to 30% too narrow, by our tests.", "r²SCAN can choose the wrong magnetic order, or give one to a crystal that really has none."], "values": {"mean_charges_e": {"La": 2.1, "Gd": 2.14, "O": -1.35, "Br": -0.76}, "mean_basin_volumes_Å3": {"La": 19.6, "Gd": 16.4, "O": 12.9, "Br": 34.2}}, "structure": {"cell": {"a": 4.063, "c": 15.961}, "sites": [["La", "1a", 0, 0, 0], ["La", "1a", 0, 0, 0.4912], ["La", "1b", 0.5, 0.5, 0.6459], ["Gd", "1b", 0.5, 0.5, 0.1456], ["O", "2c", 0.5, 0, 0.0772], ["O", "2c", 0.5, 0, 0.5691], ["Br", "1a", 0, 0, 0.2439], ["Br", "1a", 0, 0, 0.7467], ["Br", "1b", 0.5, 0.5, 0.3932], ["Br", "1b", 0.5, 0.5, 0.9015]], "relaxed_in": "r²SCAN", "starting_structure": "a calculated one from the Materials Project"}, "ground_state": {"method": "r²SCAN", "program": "our DFT code", "energy_above_hull_meV_per_atom": 13, "magnetic_order": "antiferromagnetic"}, "run_times": {"this_property": ["Our DFT code, r²SCAN single point with Bader charges (24 atoms, 100 k-points, spin-polarised): 2.1 min on 16 vCPUs (Intel Xeon)."]}}